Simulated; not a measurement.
{"formula": "TlPrMo2O8", "space_group": "P4/nnc", "property": "phonon spectrum", "method": {"name": "harmonic phonons by finite displacements in r²SCAN", "program": "Our DFT code for the forces and phonopy 4.13 for the interpolation, with our own scripts for the force constants and sums", "known_error": "In our tests of r²SCAN on insulators without moments, the highest optical frequency at Γ, without any longitudinal shift, was typically 1.3% from the measured one (91 crystals) and the entropy at 298 K 1.2% (62), with nine in ten within about 6 and 4%, but one soft polar mode was 30% too low."}, "notes": ["The force constants are from frozen waves at 6 distinct wavevectors, on a superlattice that is at least 12 Å across.", "The LO–TO splitting is from Born charges and ε∞ found by perturbation theory in our DFT code with r²SCAN.", "The sums over the modes are given whether or not the crystal survives to each temperature, and leave out anharmonicity and thermal expansion.", "The sums also lack the part of the 4f electrons that are held in the core.", "An instability between the calculated wavevectors could be missed, as could a weak one to a uniform strain.", "The Debye temperature is that of a Debye spectrum with the same mean frequency, and can lie far from the usual one, which rests on the sound waves.", "The dispersion's lines are in the reciprocal axes of the conventional cell, and run from Γ up to the wave that doubles the primitive cell. A point with * is interpolated, which is least sure for the lowest branches, and can make a real mode imaginary. At ζ = 0 the longitudinal modes have their shift for that direction.", "The vibrations are calculated without spin–orbit coupling, which can shift them with such heavy atoms.", "Our tests of these vibrations against measurement had no crystal with a partly filled 4f shell in the core.", "The remaining notes are on the crystal's structure and ground state.", "Pr is calculated as trivalent, with its 4f electrons held in the core, so their moment and levels are left out. Its PAW file is pslibrary's, regenerated with an added f projector that was set by agreement with VASP.", "Pr's filled 4f level can really lie above the anions' bands, and narrow the gap greatly.", "The gap in r²SCAN is usually too narrow, unless a real 4f level lies inside it.", "The ground state's values with spin–orbit coupling are our DFT code's without it, plus the changes that VASP finds in r²SCAN, since our DFT code can't add it with our PAW files that hold 4f electrons in the core."], "values": {"has_imaginary_modes": false, "highest_frequency_cm-1": 937, "optical_frequencies_at_gamma_cm-1": [33, 33, 38, 38, 38, 43, 82, 82, 84, 84, 121, 121, 130, 137, 137, 137, 139, 140, 147, 147, 149, 154, 154, 177, 177, 186, 186, 186, 193, 195, 203, 203, 261, 274, 294, 300, 305, 315, 324, 324, 330, 330, 334, 339, 339, 345, 347, 347, 363, 375, 377, 394, 397, 791, 791, 794, 797, 801, 804, 804, 814, 814, 830, 830, 914, 915, 918, 923, 937], "frequencies_at_zone_boundary_cm-1": {"M": [29, 29, 34, 34, 39, 39, 58, 58, 82, 82, 87, 87, 94, 94, 108, 108, 119, 119, 134, 134, 143, 143, 153, 153, 160, 160, 166, 166, 195, 195, 208, 208, 210, 210, 218, 218, 297, 297, 316, 316, 316, 316, 325, 325, 332, 332, 333, 333, 351, 351, 376, 376, 379, 379, 379, 379, 786, 786, 805, 805, 811, 811, 814, 814, 817, 817, 915, 915, 917, 917, 917, 917], "Z": [31, 31, 31, 31, 40, 40, 52, 52, 52, 52, 80, 80, 111, 111, 111, 111, 132, 132, 138, 138, 138, 138, 163, 163, 163, 163, 183, 183, 190, 190, 197, 197, 197, 197, 222, 222, 292, 292, 309, 309, 312, 312, 327, 327, 327, 327, 343, 343, 343, 343, 370, 370, 376, 376, 389, 389, 795, 795, 795, 795, 795, 795, 824, 824, 824, 824, 917, 917, 917, 917, 933, 933], "X": [32, 32, 36, 36, 39, 39, 58, 58, 73, 73, 84, 84, 95, 95, 108, 108, 124, 124, 138, 138, 152, 152, 155, 155, 166, 166, 171, 171, 187, 187, 196, 196, 208, 208, 217, 217, 294, 294, 300, 300, 313, 313, 328, 328, 337, 337, 352, 352, 357, 357, 362, 362, 374, 374, 381, 381, 795, 795, 804, 804, 805, 805, 820, 820, 832, 832, 899, 899, 917, 917, 919, 919], "R": [32, 32, 33, 33, 43, 43, 54, 54, 59, 59, 100, 100, 107, 107, 108, 108, 121, 121, 123, 123, 151, 151, 156, 156, 164, 164, 176, 176, 186, 186, 195, 195, 212, 212, 213, 213, 296, 296, 303, 303, 315, 315, 320, 320, 342, 342, 345, 345, 361, 361, 366, 366, 373, 373, 377, 377, 798, 798, 803, 803, 807, 807, 817, 817, 831, 831, 898, 898, 918, 918, 918, 918], "A": [34, 34, 35, 35, 38, 38, 69, 69, 82, 82, 86, 86, 90, 90, 102, 102, 132, 132, 133, 133, 137, 137, 143, 143, 156, 156, 185, 185, 198, 198, 200, 200, 206, 206, 216, 216, 293, 293, 315, 315, 316, 316, 331, 331, 334, 334, 338, 338, 351, 351, 371, 371, 372, 372, 384, 384, 789, 789, 796, 796, 805, 805, 817, 817, 829, 829, 912, 912, 917, 917, 917, 917]}, "dispersion_cm-1": {"(ζ, 0, 0)": {"ζ = 0": [0, 0, 0, 33, 33, 38, 38, 43, 51, 82, 82, 84, 84, 121, 121, 130, 137, 137, 137, 139, 140, 147, 147, 149, 154, 167, 177, 185, 185, 186, 193, 195, 196, 203, 203, 261, 274, 294, 300, 305, 315, 324, 329, 330, 334, 339, 339, 345, 347, 347, 355, 363, 375, 377, 394, 397, 791, 794, 797, 798, 801, 804, 814, 814, 830, 830, 900, 914, 915, 918, 923, 937], "ζ = 1/4*": [24, 29, 33, 35, 37, 38, 41, 46, 59, 77, 87, 91, 94, 106, 111, 119, 122, 131, 133, 146, 146, 148, 150, 154, 156, 170, 178, 180, 182, 190, 194, 197, 202, 202, 209, 239, 282, 293, 304, 305, 315, 317, 322, 329, 336, 340, 345, 350, 351, 354, 362, 363, 370, 379, 382, 392, 793, 795, 798, 799, 810, 811, 811, 812, 827, 834, 898, 915, 915, 918, 922, 923], "ζ = 1/2": [32, 32, 36, 36, 39, 39, 58, 58, 73, 73, 84, 84, 95, 95, 108, 108, 124, 124, 138, 138, 152, 152, 155, 155, 166, 166, 171, 171, 187, 187, 196, 196, 208, 208, 217, 217, 294, 294, 300, 300, 313, 313, 328, 328, 337, 337, 352, 352, 357, 357, 362, 362, 374, 374, 381, 381, 795, 795, 804, 804, 805, 805, 820, 820, 832, 832, 899, 899, 917, 917, 919, 919]}, "(ζ, ζ, 0)": {"ζ = 0": [0, 0, 0, 33, 33, 38, 38, 43, 51, 82, 82, 84, 84, 121, 121, 130, 137, 137, 137, 139, 140, 147, 147, 149, 154, 167, 177, 185, 185, 186, 193, 195, 196, 203, 203, 261, 274, 294, 300, 305, 315, 324, 329, 330, 334, 339, 339, 345, 347, 347, 355, 363, 375, 377, 394, 397, 791, 794, 797, 798, 801, 804, 814, 814, 830, 830, 900, 914, 915, 918, 923, 937], "ζ = 1/4*": [30, 33, 34, 36, 36, 40, 45, 51, 71, 79, 84, 88, 92, 103, 111, 119, 123, 123, 125, 134, 146, 153, 154, 155, 158, 173, 173, 174, 186, 189, 196, 202, 205, 208, 208, 227, 291, 294, 305, 311, 316, 318, 322, 324, 336, 341, 341, 347, 348, 362, 366, 369, 369, 371, 381, 387, 790, 797, 797, 803, 807, 809, 813, 814, 816, 840, 905, 914, 916, 916, 918, 921], "ζ = 1/2": [29, 29, 34, 34, 39, 39, 58, 58, 82, 82, 87, 87, 94, 94, 108, 108, 119, 119, 134, 134, 143, 143, 153, 153, 160, 160, 166, 166, 195, 195, 208, 208, 210, 210, 218, 218, 297, 297, 316, 316, 316, 316, 325, 325, 332, 332, 333, 333, 351, 351, 376, 376, 379, 379, 379, 379, 786, 786, 805, 805, 811, 811, 814, 814, 817, 817, 915, 915, 917, 917, 917, 917]}, "(0, 0, ζ)": {"ζ = 0": [0, 0, 0, 33, 33, 38, 38, 38, 49, 82, 82, 84, 84, 121, 121, 130, 137, 137, 137, 139, 140, 147, 147, 154, 154, 177, 177, 185, 185, 186, 193, 195, 199, 203, 203, 261, 283, 294, 300, 305, 315, 324, 324, 330, 330, 334, 339, 339, 346, 347, 347, 363, 375, 377, 394, 397, 791, 791, 794, 797, 804, 804, 814, 814, 830, 830, 914, 915, 918, 923, 925, 937], "ζ = 1/4*": [20, 20, 32, 33, 33, 39, 41, 41, 53, 69, 69, 97, 97, 112, 119, 119, 130, 135, 136, 136, 147, 147, 153, 153, 163, 172, 172, 187, 191, 191, 192, 195, 201, 201, 202, 247, 286, 298, 299, 307, 314, 325, 325, 325, 329, 329, 340, 340, 346, 346, 357, 365, 376, 380, 389, 395, 792, 792, 794, 796, 801, 801, 818, 818, 828, 828, 915, 916, 918, 920, 928, 936], "ζ = 1/2": [31, 31, 31, 31, 40, 40, 52, 52, 52, 52, 80, 80, 111, 111, 111, 111, 132, 132, 138, 138, 138, 138, 163, 163, 163, 163, 183, 183, 190, 190, 197, 197, 197, 197, 222, 222, 292, 292, 309, 309, 312, 312, 327, 327, 327, 327, 343, 343, 343, 343, 370, 370, 376, 376, 389, 389, 795, 795, 795, 795, 795, 795, 824, 824, 824, 824, 917, 917, 917, 917, 933, 933]}}, "density_of_states": {"bin_width_cm-1": 50, "percent_of_modes": [9, 9, 12, 14, 6, 3, 14, 11, 0, 0, 0, 0, 0, 0, 0, 4, 10, 0, 8]}, "mean_frequency_cm-1": 345, "mean_frequency_by_element_cm-1": {"Tl": 37, "Pr": 137, "Mo": 290, "O": 423}, "debye_temperature_of_the_mean_frequency_K": 662, "widest_gap_cm-1": 389, "branch_groups": [{"branches": 36, "range_cm-1": [0, 261], "kinetic_energy_percent": {"O": 45, "Mo": 22, "Tl": 17, "Pr": 16}}, {"branches": 20, "range_cm-1": [274, 397], "kinetic_energy_percent": {"O": 92}}, {"branches": 10, "range_cm-1": [786, 840], "kinetic_energy_percent": {"O": 79, "Mo": 21}}, {"branches": 6, "range_cm-1": [897, 937], "kinetic_energy_percent": {"O": 94}}], "zero_point_energy_meV_per_atom": 64.2, "vibrational_free_energy_meV_per_atom": {"50 K": 63, "100 K": 60, "200 K": 45, "298 K": 22, "600 K": -84, "1000 K": -280}, "vibrational_entropy_J_per_K_mol_atoms": {"50 K": 3.9, "100 K": 9.4, "200 K": 18.8, "298 K": 25.9, "600 K": 40.8, "1000 K": 52.8}, "isochoric_heat_capacity_J_per_K_mol_atoms": {"50 K": 5.5, "100 K": 10.7, "200 K": 16.3, "298 K": 19.2, "600 K": 22.9, "1000 K": 24.1}, "isochoric_specific_heat_at_298_K_J_per_g_K": 0.346, "mean_on_site_force_constant_N_per_m": {"Tl": 21, "Pr": 190, "Mo": 942, "O": 244}, "rms_displacement_along_one_axis_at_298_K_Å": {"Tl": 0.171, "Pr": 0.081, "Mo": 0.086, "O": 0.115}, "rms_displacement_along_one_axis_at_0_K_Å": {"Tl": 0.049, "Pr": 0.034, "Mo": 0.036, "O": 0.064}, "rms_displacement_by_axis_at_298_K_Å": {"Tl": {"c": 0.169, "perpendicular to c": 0.172}, "Pr": {"c": 0.08, "perpendicular to c": 0.082}, "Mo": {"c": 0.079, "perpendicular to c": 0.089}, "O": {"c": 0.115, "perpendicular to c": 0.115}}}, "structure": {"origin_choice": 2, "cell": {"a": 6.312, "c": 9.633}, "sites": [["Tl", "2a", 0.25, 0.25, 0.25], ["Pr", "2b", 0.25, 0.25, 0.75], ["Mo", "4d", 0.25, 0.75, 0], ["O", "16k", 0.0585, 0.6329, 0.1102]], "relaxed_in": "r²SCAN", "starting_structure": "a calculated one from the Materials Project"}, "ground_state": {"method": "r²SCAN", "program": "our DFT code", "energy_above_hull_meV_per_atom": 0, "magnetic_order_without_4f_moments": "none"}, "notes_on_the_results": {"notes": ["The optical frequencies at Γ are without the shift of the longitudinal modes, which takes none above the highest.", "The zone's boundary is listed only where a wave doubles the cell. The softest mode there has 85% of its kinetic energy on Tl, and moves the atoms mostly along c. Tl moves furthest."]}, "run_times": {"this_property": ["Our DFT code, r²SCAN single point, 13 runs (24 atoms, 32 k-points): 21 to 41 s each on 4 vCPUs (AMD EPYC), summing to 7.7 min.", "Our DFT code, r²SCAN single point, 34 runs (48 atoms, 16 k-points): 15 to 30 s each on 16 vCPUs (AMD EPYC), summing to 13 min.", "Our DFT code, r²SCAN DFPT permittivity and Born charges with their ground state (24 atoms, 36 k-points): 86 s on 16 vCPUs (AMD EPYC).", "phonopy, phonon spectrum and thermal properties from given force constants (24 atoms): 3 s on 4 vCPUs (AMD EPYC).", "phonopy, phonon density of states from given force constants (24 atoms): 2 s on 4 vCPUs (AMD EPYC).", "phonopy, phonon dispersion from given force constants (24 atoms): 2 s on 4 vCPUs (AMD EPYC).", "Together these used 4.3 vCPU-hours."]}}